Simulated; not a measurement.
{"formula": "CuRh2S4", "space_group": "Fd-3m", "property": "relaxed structure and ground state", "method": {"name": "r²SCAN", "program": "VASP 6.6.1", "in_general": "The crystal is relaxed with density functional theory in VASP, a plane-wave PAW code, using r²SCAN, a meta-GGA functional, with spin. DFT starts from a learned potential's guess (PET-MAD or PET-OMat) where that lies near the starting structure, and from the starting structure too where the guess goes far. A few collinear magnetic orders are tried wherever a moment survives, and the relaxation keeps the starting symmetry unless such an order lowers it. All this is at 0 K, for perfectly ordered crystals, without zero-point energy, spin–orbit coupling, a Hubbard U or long-range dispersion forces. VASP gives the energies, forces and stresses, and our own optimiser moves the atoms and the cell, with the stress corrected for the finite cutoff."}, "values": {"volume_Å3_per_atom": 16.84, "density_g_per_cm3": 5.6, "formation_energy_eV_per_atom": -0.582, "cohesive_energy_eV_per_atom": 4.36, "band_gap_eV": 0.0, "magnetic_order": "none"}, "structure": {"origin_choice": 2, "cell": {"a": 9.806}, "sites": [["Cu", "8a", 0.125, 0.125, 0.125], ["Rh", "16d", 0.5, 0.5, 0.5], ["S", "32e", 0.2589, 0.2589, 0.2589]], "relaxed_in": "r²SCAN", "starting_structure": "a measured one from the Crystallography Open Database", "before_relaxation": {"space_group": "Fd-3m", "origin_choice": 2, "cell": {"a": 9.791}, "sites": [["Cu", "8a", 0.125, 0.125, 0.125], ["Rh", "16d", 0.5, 0.5, 0.5], ["S", "32e", 0.259, 0.259, 0.259]]}}, "measured": ["Measured at an unlisted temperature: a = 9.791 Å (Riedel et al., Journal of Solid State Chemistry, 1981; COD 9012150). The relaxed volume is 0.5% larger. In the measured cell, the relaxed fractional coordinates put every atom within 0.01 Å of its measured place."], "notes_on_the_results": {"notes": ["Relaxed CuRh₂S₄: space group Fd-3m, 14 atoms in the primitive cell, 16.84 Å³ per atom, 5.60 g/cm³", "Neighbours: Cu has 4 S at 2.27 Å [CuS₄ tetrahedron]. Rh has 6 S at 2.37 Å [RhS₆ octahedron, angles 86 to 94°]. S has 1 Cu at 2.27 Å and 3 Rh at 2.37 Å. The shortest Rh–Rh distance is 3.47 Å.", "Formation energy: −0.582 eV per atom, from fcc Cu (space group Fm-3m), fcc Rh (space group Fm-3m) and orthorhombic S₈ (space group Fddd).", "Magnetism: no moments. No lower state came from starting with parallel spins.", "Band gap (r²SCAN): none, so it is a metal. The density of states at the Fermi level, averaged over about 0.1 eV, is 0.75 per eV per atom."]}, "run_times": {"this_calculation": ["VASP, r²SCAN single point, 4 runs (14 atoms): from 2.6 min (5×5×5 k-mesh, light settings) to 6.3 min (6×6×6 k-mesh) on 4 vCPUs (AMD EPYC), summing to 18 min.", "The learned potential PET-OMat, finite-difference Hessian to precondition DFT's relaxation (14 atoms): 9 s on 4 vCPUs (AMD EPYC).", "VASP, r²SCAN relaxation (14 atoms, 5×5×5 k-mesh, 4 steps): 6.4 min on 16 vCPUs (AMD EPYC).", "VASP, r²SCAN single point with band energies (14 atoms, 6×6×6 k-mesh, bands at 29 k-points): 3.2 min on 16 vCPUs (Intel Xeon).", "Together these used 3.8 vCPU-hours."]}}